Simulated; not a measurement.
{"formula": "Rb2PmUTe4", "space_group": "P2/m", "property": "a calculation that gave no result", "of": {"calculation": "an absorption spectrum", "settings": {"gap": "HSE06", "wavelength": 589, "thickness": 500}}, "method": {"name": "an absorption spectrum, for the crystal as relaxed in r²SCAN+rVV10", "program": "our DFT code"}, "notes": ["The remaining notes are on the crystal's structure and ground state.", "Pm is calculated as trivalent, with its 4f electrons held in the core, so their moment and levels are left out. Its PAW file is pslibrary's, regenerated with an added f projector that was set by agreement with VASP.", "A partly filled 5f shell has several states in r²SCAN, and a calculation can end in one that is up to 0.1 eV per atom above the lowest, with another gap and another ranking of the magnetic orders.", "The ground state's moments on uranium are the spins alone, without the orbital moments that spin–orbit coupling brings. The real moments on uranium, and their order, may be quite different, or they may vanish.", "Without spin–orbit coupling, a narrow gap in r²SCAN+rVV10 of a compound of Sb, Te, Hg or Tl can be too wide as well as too narrow.", "r²SCAN+rVV10 can choose the wrong magnetic order, or give one to a crystal that really has none."], "caution": "The crystal's structure or ground state is in some doubt; see the notes after the results.", "structure": {"cell": {"a": 7.973, "b": 4.602, "c": 8.852, "beta": 107.44}, "sites": [["Rb", "1a", 0, 0, 0], ["Rb", "1e", 0.5, 0.5, 0], ["Pm", "1f", 0, 0.5, 0.5], ["U", "1g", 0.5, 0, 0.5], ["Te", "2m", 0.2342, 0, 0.707], ["Te", "2n", 0.2624, 0.5, 0.2924]], "relaxed_in": "r²SCAN+rVV10", "starting_structure": "a calculated one from the Alexandria database"}, "ground_state": {"method": "r²SCAN+rVV10", "program": "our DFT code", "energy_above_hull_meV_per_atom": 0, "magnetic_order_without_4f_moments": "ferromagnetic", "kind_of_order_is_decided_in_this_method": false}, "notes_on_the_results": {"notes": ["The electrons settled in another state when the spectrum was calculated.", "The remaining notes are on the crystal's structure and ground state.", "The magnetic order is undecided, since the lowest states are too close to rank with confidence.", "The gap depends on the order: in r²SCAN+rVV10 and on the same k-points, another state, with opposed spins and no net moment, has a gap that is 0.07 eV wider.", "The magnetic order is in doubt, since the runs that ranked the orders may have filled the orbitals differently."]}, "run_times": {"this_calculation": ["Our DFT code, r²SCAN+rVV10 single point with independent-particle optics (8 atoms, 140 k-points, 1 k-point for the optics, 29 empty bands, spin-polarised): 88 s on 16 vCPUs (Intel Xeon)."]}}